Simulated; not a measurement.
{"material": "amorphous SiO₂/largely crystalline HfO₂ with an oxide layer of 50% P and 50% V, at 10.9×10¹⁴ cations/cm²", "family": "thinner and thicker dipole layers between amorphous silica and largely crystalline hafnia", "design": {"dopant": "P", "codopant": "V", "share": 50, "cations": 12}, "added_cations_1e14_per_cm2": {"P": 5.44, "V": 5.44}, "method": "Learned potentials made this structure. NEP89 quenched the two films, and PET-MAD relaxed them, and then, with every mass set to 25 u, melted the middle of the stack at 5000 K, held it at 3200 K for 4.5 ps, cooled it to 1400 K in 9 ps and then to 100 K, and relaxed it. r²SCAN at 500 eV (PAW, Γ point, dipole correction) then relaxed it for up to 12 steps, towards 0.12 eV/Å. Atoms tagged 0 stayed where the potentials put them, and those tagged 2 moved as one body. The undoped stacks' and crystalline oxides' values were calculated beforehand in the DFT code, with the same PAW files. A threshold shift is the vacuum step of a blank, which is the same stack with a layer of HfO₂, less this stack's. In trials with P alone, at eight cations a cell, no chain of bonds joined the silica to the hafnia in 3 of 16 cells. The shift of such a cell is that of two separate faces with the oxide between them, and not of a bonded gate stack. The blank's layer has as many cations as this one. What HSE06 adds to the blank is taken from a blank with eight. No cell was tested for whether bonds still join the silica to the hafnia.", "check_against_measurements": "At this dose the method failed its check. With La, Al and Y, mean shifts from the blank were 0.37 V off, where predicting no shift gives 0.29, though the three came out in the measured order. From the stack with no layer, which wasn't the check's zero, they were 0.20 V off. The measured values were interpolated or scaled from other doses, and the other elements and quantities are unchecked at this one. No measured shift was compared for P. No measured shift was compared for V.", "limits": "There is no silicon channel, gate metal or fixed charge, and the layer was put at the interface by hand. The potentials have no explicit long-range electrostatics. PET-MAD's energies favour large dipoles more than r²SCAN's do, so it probably exaggerates differences between layers. The slab's free faces can set its gap. The melt's height is fixed by an assumed volume for each oxide, which the added thickness mostly repeats.", "note": "This is one small glass. Its step scatters from glass to glass by 0.6 to 1.2 V, depending on the layer, so only the mean of many is a prediction. A state's shares are as the DFT code divides it among the atoms, and another division would give other shares.", "zero_of_the_shifts": "The blank only adds HfO₂ to HfO₂, which should shift nothing, yet its vacuum step lies 0.41 ± 0.05 V from that of the stack with no layer, for an unknown cause. So the zero of these shifts is unsure by about that much, and those from the blank were mostly more negative than the measured ones.", "r2SCAN": {"vacuum_step_hafnia_less_silica_eV": 0.171, "slab_gap_eV": 0.484, "highest_filled_state_shares": {"Si": 0.0, "O": 0.95, "Hf": 0.05, "V": 0.0, "P": 0.0}, "lowest_empty_state_shares": {"Si": 0.01, "O": 0.23, "Hf": 0.0, "V": 0.75, "P": 0.01}, "threshold_shift_V": -2.421, "largest_force_left_eV_per_angstrom": 0.196, "dopants": {"P": {"effective_coordination_number": 3.86, "oxygen_bond_angstrom": 1.537, "share_of_its_oxygens_on_Si": 0.18, "share_of_its_oxygens_on_Hf": 0.41}, "V": {"effective_coordination_number": 3.56, "oxygen_bond_angstrom": 1.71, "share_of_its_oxygens_on_Si": 0.08, "share_of_its_oxygens_on_Hf": 0.46}}, "Si_O_Si_bridges": 44, "oxygens_on_one_Si": 8, "O_O_bonds": 0}, "structure_from_the_learned_potentials": {"cell_angstrom": [10.5, 10.5, 32.0], "elements": "Si O O O O Si Si O O O Si O Si O O Si Si O Si Si O O O O O O O Si O O Si O O O O O O O Si O Si Si O O Si O Si O O O O Si O O O O Si O O O Si O O Si O O Si O O Si Si Si O Hf Hf O O O O O O O O Hf O Hf O O O O O Hf O Hf O Hf O O O O O Hf Hf O O Hf Hf O O O O O Hf Hf O O O O Hf Hf O O O O Hf Hf O O O O Hf Hf O O Hf Hf O Hf Hf O O O Hf O V O O O O O O O O O O P O O V O P P O O P O O O O P O O V O O V O O O O P O O V O V", "tags": "000001011011011100101010101100101100001101100101011011011110000110100100221222121111112221212121122121112212111222111122122112111222222112212211111111111111111111111111111111111111111111", "positions_angstrom": [[2.89, 8.423, 5.808], [7.888, 6.806, 6.156], [8.286, 2.009, 7.134], [9.665, 8.575, 5.66], [4.387, 8.602, 5.232], [9.148, 2.754, 11.557], [6.776, 9.222, 8.689], [4.267, 3.7, 9.59], [0.085, 2.307, 10.998], [8.072, 8.752, 7.825], [0.129, 9.292, 13.242], [8.742, 4.073, 10.68], [1.938, 3.24, 6.875], [7.144, 10.439, 9.64], [1.806, 1.412, 17.233], [8.397, 5.472, 9.919], [1.843, 8.073, 8.349], [3.144, 2.26, 6.395], [5.74, 6.935, 10.657], [1.388, 6.0, 6.35], [5.84, 2.009, 10.58], [4.971, 0.527, 5.643], [0.31, 8.368, 14.556], [1.742, 9.541, 5.45], [5.664, 7.821, 12.056], [8.966, 5.626, 8.344], [6.844, 5.783, 10.316], [9.645, 1.601, 14.167], [0.643, 9.047, 7.808], [0.4, 2.81, 6.571], [0.805, 1.32, 9.971], [2.182, 4.626, 6.112], [3.71, 9.606, 11.359], [9.308, 2.842, 13.165], [7.006, 9.18, 5.398], [5.868, 2.868, 6.087], [1.496, 6.551, 7.881], [10.315, 5.756, 6.052], [2.149, 9.273, 11.041], [6.068, 8.054, 9.557], [8.16, 8.385, 6.231], [6.816, 0.798, 10.97], [8.196, 1.463, 11.386], [10.125, 0.452, 6.18], [8.85, 5.644, 6.721], [2.366, 1.834, 10.124], [0.329, 9.528, 6.27], [2.125, 8.095, 9.927], [4.987, 1.571, 8.146], [1.052, 10.303, 10.443], [10.499, 6.39, 12.809], [9.874, 1.693, 7.152], [10.381, 0.359, 13.364], [6.113, 10.4, 12.111], [2.157, 7.042, 5.372], [9.405, 8.618, 12.319], [4.977, 9.276, 12.336], [4.302, 6.194, 10.698], [9.154, 6.702, 10.758], [5.635, 9.435, 7.562], [4.702, 1.822, 6.554], [6.578, 3.609, 8.448], [3.113, 8.473, 7.425], [3.318, 5.429, 11.746], [4.138, 2.509, 14.416], [1.97, 3.516, 8.46], [2.717, 3.391, 9.848], [10.328, 1.296, 8.637], [8.047, 4.34, 6.257], [5.453, 2.712, 9.205], [7.188, 3.207, 6.979], [5.518, 9.542, 5.949], [3.49, 2.11, 24.94], [10.489, 0.64, 26.333], [3.531, 8.769, 18.441], [6.985, 2.109, 24.944], [5.234, 4.597, 26.71], [5.24, 7.038, 26.761], [4.911, 10.476, 21.916], [5.241, 9.846, 26.706], [7.472, 10.146, 20.005], [9.918, 4.231, 20.662], [9.392, 6.329, 22.671], [5.047, 1.869, 21.273], [4.827, 3.084, 22.911], [0.083, 4.625, 22.624], [10.486, 4.638, 24.753], [10.484, 7.361, 24.948], [10.494, 9.889, 24.749], [5.214, 5.861, 22.424], [1.742, 9.844, 26.704], [8.429, 10.1, 16.497], [3.487, 4.638, 24.754], [2.531, 6.342, 20.212], [10.487, 2.112, 24.947], [3.486, 9.108, 22.458], [1.655, 8.374, 23.106], [3.488, 7.359, 24.95], [8.735, 4.597, 26.708], [8.647, 8.773, 23.117], [6.992, 7.357, 24.941], [7.992, 3.064, 21.317], [9.502, 0.407, 19.421], [3.38, 8.108, 20.746], [1.742, 1.785, 26.756], [3.49, 0.639, 26.331], [3.427, 4.546, 22.71], [8.733, 7.042, 26.768], [3.092, 2.018, 20.638], [7.382, 5.085, 21.493], [1.848, 5.756, 22.178], [3.494, 9.884, 24.749], [6.988, 5.891, 26.337], [8.736, 3.227, 25.235], [9.987, 9.163, 20.49], [7.039, 1.381, 22.013], [7.719, 5.948, 15.708], [7.027, 7.99, 21.389], [6.986, 0.642, 26.335], [8.737, 8.477, 25.232], [1.732, 3.434, 23.122], [1.735, 4.594, 26.709], [8.741, 9.85, 26.7], [1.589, 4.773, 19.164], [6.858, 9.754, 22.353], [1.737, 8.475, 25.232], [3.232, 6.883, 18.44], [8.68, 2.089, 19.804], [5.844, 6.042, 19.47], [5.235, 1.79, 26.763], [5.236, 3.229, 25.235], [5.24, 8.475, 25.234], [1.731, 7.036, 26.762], [6.988, 9.887, 24.752], [10.483, 5.89, 26.338], [7.137, 6.651, 22.726], [1.144, 8.484, 18.25], [1.738, 3.227, 25.233], [3.484, 5.889, 26.34], [5.377, 8.454, 23.197], [8.735, 1.79, 26.762], [6.989, 4.635, 24.753], [10.384, 8.047, 22.206], [9.034, 3.337, 23.034], [7.239, 7.07, 14.735], [5.445, 9.07, 18.942], [6.404, 3.488, 13.458], [4.49, 9.331, 13.913], [1.521, 8.922, 12.483], [2.17, 0.016, 21.753], [8.462, 0.912, 14.996], [4.704, 4.558, 15.174], [2.569, 6.429, 12.72], [4.193, 4.382, 12.667], [6.125, 3.363, 20.338], [4.0, 3.261, 15.888], [0.757, 1.22, 20.09], [4.205, 9.068, 16.442], [1.075, 2.654, 16.63], [1.12, 5.749, 15.043], [2.184, 0.797, 20.434], [4.252, 8.332, 15.117], [7.989, 6.682, 13.037], [9.756, 0.609, 17.497], [6.297, 10.344, 19.016], [4.683, 2.649, 17.007], [0.583, 7.051, 20.485], [7.94, 8.511, 15.246], [0.262, 2.228, 15.164], [5.014, 3.735, 13.803], [2.752, 10.408, 19.317], [3.818, 4.773, 20.688], [1.431, 6.917, 14.068], [10.386, 3.447, 17.741], [9.028, 8.727, 18.1], [10.469, 4.637, 19.017], [2.922, 7.633, 14.947], [9.872, 6.156, 18.461], [6.886, 0.081, 17.595], [2.506, 3.65, 16.065], [9.269, 7.054, 12.272], [5.423, 7.322, 15.021], [2.269, 4.488, 10.939], [5.661, 5.076, 20.689], [5.456, 1.027, 19.405], [10.288, 7.936, 18.967]]}, "structure_after_r2SCAN": {"cell_angstrom": [10.5, 10.5, 32.0], "elements": "Si O O O O Si Si O O O Si O Si O O Si Si O Si Si O O O O O O O Si O O Si O O O O O O O Si O Si Si O O Si O Si O O O O Si O O O O Si O O O Si O O Si O O Si O O Si Si Si O Hf Hf O O O O O O O O Hf O Hf O O O O O Hf O Hf O Hf O O O O O Hf Hf O O Hf Hf O O O O O Hf Hf O O O O Hf Hf O O O O Hf Hf O O O O Hf Hf O O Hf Hf O Hf Hf O O O Hf O V O O O O O O O O O O P O O V O P P O O P O O O O P O O V O O V O O O O P O O V O V", "tags": "000001011011011100101010101100101100001101100101011011011110000110100100221222121111112221212121122121112212111222111122122112111222222112212211111111111111111111111111111111111111111111", "positions_angstrom": [[2.89, 8.423, 5.808], [7.888, 6.806, 6.156], [8.286, 2.009, 7.134], [9.665, 8.575, 5.66], [4.387, 8.602, 5.232], [9.245, 2.802, 11.548], [6.776, 9.222, 8.689], [4.276, 3.737, 9.548], [0.161, 2.36, 10.92], [8.072, 8.752, 7.825], [0.341, 9.404, 13.134], [8.859, 4.129, 10.685], [1.938, 3.24, 6.875], [7.173, 10.456, 9.608], [2.754, 1.33, 16.662], [8.525, 5.53, 9.954], [1.843, 8.073, 8.349], [3.144, 2.26, 6.395], [5.835, 6.971, 10.697], [1.388, 6.0, 6.35], [5.86, 2.023, 10.558], [4.971, 0.527, 5.643], [0.465, 8.715, 14.603], [1.742, 9.541, 5.45], [5.809, 7.9, 12.053], [8.966, 5.626, 8.344], [6.994, 5.886, 10.361], [10.202, 1.623, 13.999], [0.643, 9.047, 7.808], [0.4, 2.81, 6.571], [0.866, 1.32, 9.946], [2.182, 4.626, 6.112], [3.848, 9.633, 11.287], [9.527, 2.838, 13.142], [7.006, 9.18, 5.398], [5.868, 2.868, 6.087], [1.496, 6.551, 7.881], [10.315, 5.756, 6.052], [2.288, 9.273, 10.992], [6.054, 8.061, 9.541], [8.16, 8.385, 6.231], [6.901, 0.86, 10.922], [8.277, 1.535, 11.314], [10.125, 0.452, 6.18], [8.85, 5.644, 6.721], [2.427, 1.854, 10.112], [0.329, 9.528, 6.27], [2.21, 8.076, 9.905], [4.987, 1.571, 8.146], [1.179, 10.298, 10.398], [10.688, 6.548, 12.937], [9.874, 1.693, 7.152], [10.828, 0.489, 12.958], [6.242, 10.476, 12.09], [2.157, 7.042, 5.372], [9.577, 8.69, 12.298], [5.113, 9.353, 12.291], [4.415, 6.198, 10.82], [9.397, 6.706, 10.777], [5.635, 9.435, 7.562], [4.702, 1.822, 6.554], [6.578, 3.609, 8.448], [3.113, 8.473, 7.425], [3.437, 5.354, 11.812], [4.973, 2.518, 14.338], [1.97, 3.516, 8.46], [2.732, 3.423, 9.846], [10.328, 1.296, 8.637], [8.047, 4.34, 6.257], [5.449, 2.723, 9.194], [7.188, 3.207, 6.979], [5.518, 9.542, 5.949], [4.666, 2.012, 24.671], [11.665, 0.541, 26.064], [4.568, 8.712, 18.414], [8.161, 2.011, 24.675], [6.41, 4.499, 26.44], [6.416, 6.94, 26.491], [6.074, 10.353, 21.566], [6.417, 9.748, 26.437], [8.625, 10.018, 19.707], [11.04, 4.123, 20.458], [10.552, 6.24, 22.442], [6.225, 1.752, 20.958], [6.01, 2.963, 22.604], [1.25, 4.525, 22.395], [11.662, 4.539, 24.484], [11.66, 7.263, 24.678], [11.67, 9.79, 24.479], [6.375, 5.746, 22.16], [2.918, 9.746, 26.435], [9.602, 9.722, 16.24], [4.663, 4.54, 24.485], [3.641, 6.2, 19.958], [11.663, 2.014, 24.677], [4.629, 9.06, 22.232], [2.818, 8.276, 22.836], [4.664, 7.26, 24.681], [9.911, 4.499, 26.439], [9.839, 8.748, 22.842], [8.168, 7.259, 24.672], [9.138, 2.984, 21.076], [10.619, 0.366, 19.198], [4.44, 8.037, 20.499], [2.918, 1.687, 26.487], [4.666, 0.541, 26.062], [4.585, 4.399, 22.436], [9.909, 6.943, 26.498], [4.23, 1.998, 20.444], [8.535, 4.984, 21.23], [3.014, 5.647, 21.938], [4.67, 9.785, 24.48], [8.164, 5.793, 26.068], [9.912, 3.129, 24.966], [11.099, 9.069, 20.21], [8.206, 1.269, 21.726], [7.836, 5.845, 15.614], [8.22, 7.862, 21.163], [8.162, 0.543, 26.066], [9.913, 8.379, 24.963], [2.893, 3.319, 22.859], [2.911, 4.495, 26.439], [9.917, 9.752, 26.431], [2.696, 4.596, 18.955], [8.018, 9.636, 22.094], [2.913, 8.376, 24.963], [4.267, 6.816, 18.197], [9.797, 2.049, 19.512], [7.021, 5.961, 19.203], [6.411, 1.692, 26.494], [6.412, 3.131, 24.966], [6.416, 8.377, 24.964], [2.907, 6.938, 26.493], [8.164, 9.789, 24.482], [11.659, 5.791, 26.069], [8.281, 6.504, 22.488], [2.217, 8.429, 18.063], [2.914, 3.129, 24.964], [4.66, 5.791, 26.071], [6.518, 8.374, 22.923], [9.911, 1.692, 26.493], [8.165, 4.537, 24.484], [11.525, 7.959, 21.97], [10.189, 3.239, 22.781], [7.413, 7.036, 14.696], [6.532, 8.963, 18.7], [6.796, 3.707, 12.819], [4.627, 9.459, 13.845], [1.698, 8.816, 12.43], [3.312, -0.008, 21.57], [9.274, 0.716, 14.912], [5.343, 4.702, 14.762], [2.765, 6.25, 12.952], [4.32, 4.153, 12.516], [7.283, 3.274, 20.053], [4.751, 3.48, 15.685], [1.845, 1.222, 19.948], [4.691, 9.214, 16.354], [1.914, 2.583, 16.226], [1.3, 6.03, 15.25], [3.281, 0.802, 20.267], [4.515, 8.469, 15.066], [8.161, 6.71, 12.97], [10.825, 0.355, 17.281], [7.444, 10.201, 18.71], [5.448, 3.119, 16.893], [1.698, 6.94, 20.26], [8.231, 8.371, 15.218], [0.957, 2.28, 14.786], [5.492, 3.761, 13.459], [3.799, 10.433, 19.114], [4.98, 4.706, 20.409], [1.667, 7.06, 14.155], [11.419, 3.274, 17.492], [10.095, 8.359, 17.782], [11.572, 4.46, 18.81], [3.103, 7.875, 14.979], [11.021, 5.968, 18.278], [8.039, -0.177, 17.298], [3.225, 3.77, 15.724], [9.459, 7.12, 12.286], [5.584, 7.388, 14.854], [2.326, 4.537, 10.947], [6.817, 4.982, 20.412], [6.642, 0.927, 19.072], [11.39, 7.824, 18.776]]}, "run_times": ["melt and quench of 2 cells with the learned potential PET-MAD, 64 runs (186 atoms): 2,482 to 6,458 s each on 4 vCPUs (AMD EPYC, Intel Xeon).", "r²SCAN relaxation, 127 runs (186 atoms): 178 to 1,046 s each on 16 vCPUs (AMD EPYC, Intel Xeon).", "HSE06 single point, 4 runs (186 atoms): 775 to 1,343 s each on 16 vCPUs (AMD EPYC, Intel Xeon)."]}